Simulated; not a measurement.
{"formula": "CH3Cl3Sn", "space_group": "Pnma", "property": "orbital make-up of the electronic states", "method": {"name": "r²SCAN+rVV10, with Löwdin's projections of the states", "program": "our DFT code", "known_error": "In our tests on 61 crystals, our DFT code and VASP agreed within 0.05 eV on a centre and 1 point on a share nine times in ten, but another choice of orbitals often changes a share by 10 to 60% of itself, and typically moves a centre by 0.1 eV, or by 0.3 for an early metal's d and 0.7 for a metal's p."}, "notes": ["Our DFT code projects the states on free atoms' orbitals, made orthogonal by Löwdin's method, and our own script averages over energy, so counts and shares are approximate.", "A shell's centre is the mean energy of the middle 80% of its filled states, over all its element's atoms, and its marks are the means around their 10% and 90% points. Its count includes its share of the bonds, so a formally empty shell has one too.", "The shares of the highest filled and the lowest empty state are means over any states that are degenerate with them. Those within 0.3 eV can differ, since a flatter band nearby can outweigh that state.", "The rest of the states lies in shells that aren't named, such as most elements' outer s, or in no orbital, as between the atoms.", "These states are calculated without spin–orbit coupling, which would split Sn 5p.", "The remaining notes are on the crystal's structure and ground state.", "In a crystal of molecules, the gap in r²SCAN+rVV10 was typically 35 to 45% narrower than by G₀W₀ in our tests."], "structure": {"cell": {"a": 6.317, "b": 9.497, "c": 10.169}, "sites": [["Sn", "4c", -0.0002, 0.25, 0.0249], ["C", "4c", 0.1647, 0.25, 0.477], ["H", "4c", 0.115, 0.25, 0.3746], ["H", "8d", 0.1127, 0.1555, 0.5278], ["Cl", "4c", 0.197, 0.25, 0.8322], ["Cl", "8d", 0.149, 0.0633, 0.1455]], "relaxed_in": "r²SCAN+rVV10", "starting_structure": "a measured one from the Crystallography Open Database"}, "values": {"filled_shells": {"Sn 5s": {"electrons_per_atom": 1.1, "centre_eV": -6.97, "lower_mark_eV": -14.2, "upper_mark_eV": -4.2}, "Sn 5p": {"electrons_per_atom": 1.7, "centre_eV": null, "lower_mark_eV": null, "upper_mark_eV": -1.6}, "C 2p": {"electrons_per_atom": 3.6, "centre_eV": -3.12, "lower_mark_eV": -4.2, "upper_mark_eV": -0.8}, "H 1s": {"electrons_per_atom": 0.8, "centre_eV": -5.61, "lower_mark_eV": -11.2, "upper_mark_eV": -2.6}, "Cl 3p": {"electrons_per_atom": 5.4, "centre_eV": -1.23, "lower_mark_eV": -3.3, "upper_mark_eV": -0.3}}, "shares_within_0.3_eV_of_the_valence_band_top_percent": {"Cl 3p": 90, "C 2p": 7, "Sn 5p": 1, "Sn 5s": 1, "the rest": 1}, "shares_within_0.3_eV_of_the_conduction_band_bottom_percent": {"Sn 5s": 37, "Cl 3p": 27, "C 2p": 13, "Sn 5p": 5, "H 1s": 4, "the rest": 13}, "shares_of_the_highest_filled_state_percent": {"Cl 3p": 79, "C 2p": 16, "Sn 5s": 1, "Sn 5p": 1, "H 1s": 1, "the rest": 2}, "shares_of_the_lowest_empty_state_percent": {"Sn 5s": 37, "Cl 3p": 25, "C 2p": 13, "H 1s": 6, "Sn 5p": 4, "the rest": 15}}, "ground_state": {"method": "r²SCAN+rVV10", "program": "our DFT code", "energy_above_hull_meV_per_atom": 42, "magnetic_order": "none"}, "notes_on_the_results": {"notes": ["Part of Sn 5p lies far down, among the s bands, which pull its lower mark down to −13.7 eV, and can pull its centre too, which comes out at −5.26 eV, so neither is given as a value.", "Energies are from the valence-band top, and states are counted down to −12 eV, or −17 for Sn 5s, Sn 5p, C 2p and Cl 3p. A shell may have gaps between its marks, so its centre is a mean and needn't be a level. Weight in a distant band can pull a mark far out, and the centre too.", "The remaining notes are on the crystal's structure and ground state.", "Its volume ends 6% smaller than in the measured structure from which it began. The calculation leaves out thermal and zero-point expansion."]}, "run_times": {"this_property": ["Our DFT code, r²SCAN+rVV10 single point with density of states (32 atoms, 36 k-points, 324-point k-mesh for the density of states): 48 s on 16 vCPUs (AMD EPYC)."]}}